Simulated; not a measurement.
{"step": "CH3C(O)2CHC(CH3)O* → CH3C(CH)O* + CH3C(O)O*", "face": "Rh(111)", "about": "Part of a network of reactions for the thermal atomic layer deposition of Rh on itself. The slab was cut from the crystal at rev-vdW-DF2's lattice (a = 3.811 Å), and is 6.6 Å thick, with its lowest 50% of atoms held. In rev-vdW-DF2's tests of this slab with Cl, CO and an adatom, a finer k-mesh than the energies' moved an energy of adsorption by up to 0.01 eV (0.6%), a wider cell (where the site was the same) by 0.04 eV (2.1%), and more held layers by 0.06 eV (3.0%), where the percentages are of those energies' mean size. The clean slab has no moment in rev-vdW-DF2, but r²SCAN+rVV10 has a magnetic state that is 3 meV an atom lower, which isn't used.", "method": "Plane-wave PAW DFT in our DFT code. rev-vdW-DF2 made the structures and vibrations, from starts that learned potentials proposed, and r²SCAN+rVV10, optB88-vdW and RPBE are single points on those structures. optB88-vdW is close kin to rev-vdW-DF2, so their agreement shows little, and RPBE has no dispersion, so it binds large fragments too weakly. A star marks what is adsorbed. Each fragment is alone in its cell on a clean face, where a film that grows is crowded and rough. Energies are electronic, with no zero-point energy unless they say so. The slab is Rh64, with its lowest 32 atoms held, in a cell of 1.01 nm² by 25 Å, with a dipole correction. Its k-mesh is 2×2 shifted for structures and 3×3 shifted for energies, which are extrapolated from a Gaussian smearing of 0.2 eV. Each energy had a search for lower electronic states. rev-vdW-DF2's also tested for a magnet, and the other methods have spin only where it found one. Wavenumbers are with the slab held still, so by the reduced mass the stretch of a bond to one of its atoms is too low, by up to about half where that atom is much the lighter. Reactants and products are each at their lowest found, and apart, from runs that aren't among those timed here. Atoms count as bonded within 1.22 times the sum of their covalent radii plus 0.1 Å, and hollows of different stacking aren't told apart.", "search": "The learned potential PET-MAD began 18 scans and 40 guesses with the bonds half made, and refined the lowest, which it also tried at 24 other places. Another learned potential climbed from 32 copies of the lowest tops. DFT tried 2 of the lowest paths, and a lower one may exist. Moves between sites and conformers are taken to be faster than the step. One calculator jumped between all these structures, which is the likely cause of any warning on its trajectory's energy.", "known_errors": ["Against 15 barriers of small molecules on Ru, Rh, Ir and NiAl, derived from measurements (three are those of functionals that match molecular beams, one of them RPBE), the mean absolute error was 0.41 eV (46% of the mean size) in rev-vdW-DF2, 0.50 (55%) in r²SCAN+rVV10, 0.35 (39%) in optB88-vdW and 0.16 (18%) in RPBE. On average rev-vdW-DF2 put the 7 from the gas 0.56 eV (77%) too low, the 5 splittings on the surface 0.29 eV (31%) too low and the 3 recombinations 0.28 eV (22%) too high. In rev-vdW-DF2, 29 differences between them of over 0.2 eV (0.87 on average) were 58% off, and 86% had the right sign. So rev-vdW-DF2 missed our pass mark (0.2 eV and 25%, with differences under 50% off and 85% right in sign). RPBE met it. Trends between faces are barely tested. No measured case had a halogen, a precursor or a large ligand, or was on Mo or a silicide.", "A random 162 steps were searched again on PET-MAD alone, about three times as hard and from another seed. In rev-vdW-DF2 its top was over 0.1 eV lower (about 14% of a typical barrier) in 24, and that much higher in 11. Only 10 of the lower ones were converged saddles that lead to the products, and those were at most 0.5 eV lower.", "As a test of the program alone, VASP made r²SCAN+rVV10 single points on the same structures for 1099 steps of smaller fragments without spin. Its barriers differed from our DFT code's by a mean 0.004 eV (0.6% of their mean size), and by at most 0.03."], "outcome": "The top is a saddle that was converged on DFT's forces, with a negative curvature along its mode. DFT relaxations from its two sides gave the structures before and after it. Those could stop at 0.05 eV/Å, so either may be a shelf and no true minimum.", "top_above_the_reactants_eV": {"rev-vdW-DF2": 0.19, "r²SCAN+rVV10": 0.24, "optB88-vdW": 0.16, "RPBE": 0.0, "range": "0.24 eV, 163% of their mean size (0.08 eV without RPBE)"}, "reaction_energy_eV": {"rev-vdW-DF2": -1.4, "r²SCAN+rVV10": -1.46, "optB88-vdW": -1.41, "RPBE": -1.89, "range": "0.49 eV, 32% of their mean size (0.06 eV without RPBE)", "signs": "agree"}, "rates": {"about": "By transition-state theory, at kT/h over the highest in free energy of the top and the two sides, with no tunnelling, diffusion or count of equivalent paths. Where two fragments meet, a constant is per site, and is to be multiplied by both coverages. The adsorbate's atoms vibrate harmonically on a rigid slab, with imaginary modes and those under 50 cm⁻¹ raised to that, which understates the entropy of what is loosely bound.", "°C": [200, 300, 400], "forward": {"rev-vdW-DF2_zero_point_change_to_the_top_eV": -0.03, "rev-vdW-DF2_prefactor_over_the_top_at_300_°C_per_s": "9.3e+12", "log10_rate_constant_per_s": {"rev-vdW-DF2": [11.2, 11.6, 11.8], "r²SCAN+rVV10": [10.6, 11.1, 11.4], "optB88-vdW": [11.5, 11.8, 12.0], "RPBE": [13.0, 13.1, 13.1], "range": [2.4, 2.0, 1.7], "range_without_RPBE": [0.9, 0.7, 0.6]}}, "backward": {"rev-vdW-DF2_zero_point_change_to_the_top_eV": -0.01, "rev-vdW-DF2_prefactor_over_the_top_at_300_°C_per_s": "1.4e+11", "log10_rate_constant_per_s": {"rev-vdW-DF2": [-5.6, -2.7, -0.7], "r²SCAN+rVV10": [-6.8, -3.7, -1.5], "optB88-vdW": [-5.4, -2.5, -0.5], "RPBE": [-9.0, -5.5, -3.0], "range": [3.6, 3.0, 2.5], "range_without_RPBE": [1.4, 1.2, 1.0]}}}, "in_rev-vdW-DF2": {"apart": {"CH3C(O)2CHC(CH3)O*": "C to 1 Rh (×2); O to 1 Rh (×3)", "CH3C(O)O*": "O to 1 Rh (×2)", "CH3C(CH)O*": "C to 2 Rh; O to 1 Rh"}, "along_the_path": {"before": {"eV_against_the_top_on_the_structures_mesh": -0.18, "parting_C7–C9_Å": 1.59, "bonded": "O to 1 Rh (×3); C to 1 Rh"}, "top": {"eV_against_the_top_on_the_structures_mesh": 0.0, "parting_C7–C9_Å": 1.94, "bonded": "O to 1 Rh (×3); C to 1 Rh"}, "after": {"eV_against_the_top_on_the_structures_mesh": -1.58, "parting_C7–C9_Å": 3.91, "bonded": "O to 1 Rh (×3); C to 2 Rh"}}, "at_the_top": {"bonds_to_the_slab_Å": {"O6–Rh(s)": [2.06], "C7–Rh(s)": [2.03], "O14–Rh(s)": [2.0], "O15–Rh(s)": [2.0]}, "own_bonds_Å": {"C1–C5": 1.5, "C5–O6": 1.28, "C5–C7": 1.43, "C9–C10": 1.52, "C9–O14": 1.33, "C9–O15": 1.34}, "bader_charge_e": -0.98, "bader_charges_e": {"C1": 0.01, "C5": 0.75, "O6": -1.04, "C7": -0.17, "C9": 1.26, "C10": 0.04, "O14": -1.0, "O15": -1.0}, "work_function_eV": {"clean": 5.43, "with_it": 4.65}, "d_band_centre_of_the_bonded_atoms_when_clean_eV": -1.77, "largest_move_of_a_slab_atom_Å": 0.08, "wavenumbers_cm-1": "458i 56 91 110 121 142 182 207 219 242 249 305 328 340 490 551 561 581 616 650 831 885 906 959 968 991 1007 1081 1152 1171 1268 1332 1337 1378 1414 1423 1428 1432 2938 2956 2996 3003 3029 3054 3058", "structure_Å": "C1 0.00 0.00 4.02; H2 0.13 1.08 3.86; H3 -0.92 -0.15 4.60; H4 0.88 -0.35 4.59; C5 -0.06 -0.67 2.68; O6 1.07 -0.86 2.11; C7 -1.30 -1.09 2.11; H8 -2.19 -0.73 2.63; C9 -1.43 -2.98 2.55; C10 -1.44 -3.07 4.07; H11 -0.47 -2.76 4.48; H12 -1.61 -4.13 4.34; H13 -2.25 -2.47 4.49; O14 -0.33 -3.53 2.02; O15 -2.63 -3.28 2.04; Rh(s) 1.25 -1.05 0.07; Rh(s) -1.47 -1.05 0.08; Rh(s) -0.09 -3.42 0.04; Rh(s) -2.83 -3.40 0.06"}}, "run_times": ["a search for a fragment's poses with the learned potential PET-MAD (79 atoms): 432 s on 16 vCPUs (AMD EPYC).", "a search for a step's saddles with the learned potential PET-MAD (79 atoms): 896 s on 16 vCPUs (AMD EPYC).", "rev-vdW-DF2 search for a saddle and its ends in our DFT code, with the learned potential PET-MAD choosing the steps (79 atoms): 475 s on 16 vCPUs (AMD EPYC).", "rev-vdW-DF2 relaxation of a slab in our DFT code (64 atoms): 27 s on 16 vCPUs (AMD EPYC).", "rev-vdW-DF2 single point on a slab in our DFT code, with a search for lower electronic states, 3 runs (64 to 79 atoms): 18 to 247 s each on 16 vCPUs (AMD EPYC).", "r²SCAN+rVV10 single point on a slab in our DFT code, with a search for lower electronic states, 2 runs (64 to 79 atoms): 101 to 154 s each on 16 vCPUs (AMD EPYC).", "optB88-vdW single point on a slab in our DFT code, with a search for lower electronic states, 2 runs (64 to 79 atoms): 40 to 75 s each on 16 vCPUs (AMD EPYC).", "RPBE single point on a slab in our DFT code, with a search for lower electronic states, 2 runs (64 to 79 atoms): 29 to 38 s each on 16 vCPUs (AMD EPYC).", "searches for saddles and their ends with a learned potential, and not DFT (79 atoms): 17 s on one shared H100.", "rev-vdW-DF2 force constants of an adsorbate by finite differences in our DFT code, 3 runs (79 atoms): 361 to 439 s each on 16 vCPUs (AMD EPYC)."]}